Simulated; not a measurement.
{"formula": "Hf3CoN", "space_group": "Cmcm", "property": "magnetocrystalline anisotropy and orbital moments", "method": {"name": "r²SCAN with spin–orbit coupling, in the projected form, by second variation, summed by tetrahedra", "program": "dft", "known_error": "On 20 ferromagnetic metals in our tests, given their measured structures and orders, it had the measured easy direction for 16 and the anisotropy constant within a factor of two for 10, but another order can reverse its sign. r²SCAN has no unique form for spins that can tilt. On 60 random magnets with small cells, in the DFT code but with smearing, older PAW data and coarser k-meshes, the spin–orbit part in its multicollinear form, which we trust less, differed from the projected form's by a median of 21%, and had the other sign for 6. In the projected form, second variation came within 10% of self-consistent runs for 56 of the 58 of those that had both."}, "notes": ["With so heavy an element, second variation can be a third off a self-consistent result.", "The anisotropy is for 0 K, and includes the dipolar energy. We haven't tested the orbital moments against measurements.", "An element's sites are numbered as they come in the structure.", "The remaining notes are on the crystal's structure and ground state.", "r²SCAN can give a metal moments that are too large, or that the real one lacks, and can choose the wrong order."], "values": {"anisotropy_constant_MJ_per_m3": 0.32, "anisotropy_energy_meV_per_magnetic_atom": 0.16, "easy_axis": "a", "hard_axis": "c", "direction_is_clear_of_the_k_point_error": true, "spin_magnetisation_T": 0.11, "orbital_moments_μB": {"spins along a": {"Hf1": -0.001, "Hf2": -0.004, "Co": 0.065}, "spins along b": {"Hf1": -0.011, "Hf2": -0.005, "Co": 0.066}}}, "structure": {"cell": {"a": 3.237, "b": 11.065, "c": 8.641}, "sites": [["Hf", "4c", 0, 0.0636, 0.25], ["Hf", "8f", 0, 0.3665, 0.0637], ["Co", "4c", 0, 0.7473, 0.25], ["N", "4a", 0, 0, 0]], "relaxed_in": "r²SCAN", "starting_structure": "a calculated one, made by putting other elements into a structure from the Materials Project or the Crystallography Open Database and relaxing it with the learned potential PET-OMat"}, "ground_state": {"method": "r²SCAN", "program": "dft", "energy_above_hull_meV_per_atom": 0, "magnetic_order": "ferromagnetic"}, "notes_on_the_results": {"notes": ["Spin–orbit coupling is added to the collinear state by second variation. In r²SCAN the spin moments within atomic spheres are Co 1.01 μB.", "The easiest direction is a. Spins along b cost 0.156 meV per magnetic atom more, and along c, the hardest, 0.372. The barrier between the first two is K = 0.322 MJ/m³, to within about 0.062 from the k-points and how they are summed.", "In meV per magnetic atom, the energy along b less that along a is made of +0.137 from spin–orbit coupling in second variation with smearing, +0.015 from removing the smearing and +0.003 from the dipolar fields between the atoms (without a sample's shape). Half the change in each element's spin–orbit energy is Hf +0.120, Co +0.003, N +0.000. That splits what two elements cause together equally between them, and would add up to the first part if second order were exact.", "Orbital moments are means over a site's atoms, projected on orthogonalised (Löwdin) atomic orbitals, in second variation, and positive where parallel to the atom's spin.", "The anisotropy field 2|K|/M would be 7.1 T and the hardness 5.60, but no field, magnetic hardness or energy product is given as a value where μ₀M is under 0.2 T.", "The dipolar part is summed over the spin density of the run without spin–orbit coupling. It leaves out each atom's field on itself, taking an atom to be all the points that lie nearest to it.", "In its projected form, r²SCAN sees the spin density only along the direction that is being tested, so a tilt of the spins away from that direction has no exchange field.", "The finest k-mesh has 2,592 points. The directions' energies are summed on it by tetrahedra, which have no smearing but converge more slowly with the k-mesh. The density, the spin and orbital moments and the elements' shares have a Gaussian smearing of 0.1 eV. The PAW data and the cutoff, of 561 eV, are the defaults of the DFT code."]}, "run_times": {"this_property": ["r²SCAN single point (10 atoms, 324 k-points, spin-polarised): 59 s on 8 vCPUs (Intel Xeon).", "NumPy and SciPy, dipolar sum over the spin density: 8 s on 8 vCPUs (Intel Xeon).", "r²SCAN single point with force-theorem magnetic anisotropy, continued from the converged state (10 atoms, 324 k-points, 2,592-point k-mesh for the non-self-consistent bands, spin-polarised): 8.9 min on 8 vCPUs (Intel Xeon).", "Together these used 80 vCPU-minutes."]}}